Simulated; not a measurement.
{"material": "Fm-3m NdSe(100) on Pnma Cr₃C₂(101)", "family": "joints between two conductors", "design": {"substrate": "Cr3C2", "film": "NdSe", "fit": 1}, "method": "One abrupt interface between two stoichiometric slabs in vacuum, at 0 K, with the film strained to the substrate. Indices are on the axes of each space group's standard setting. Each crystal was relaxed beforehand in r²SCAN+rVV10 in VASP. The learned potential PET-MAD ranked its faces and endings, and with D3 chose the arrangement, and but for magnetic metals and some other magnets set the film's thinning and inner displacements and each slab's far face, which DFT holds as they are. r²SCAN+rVV10 in our DFT code (PAW, 480 eV, dipole correction) relaxed up to 6 Å on each side of the interface, and the same atoms of each slab alone, for up to three pairs of endings. The values are those of the pair with the highest work of separation less the cost of its two cuts, which is the potential's less what the bare slabs gain in DFT.", "check_against_measurements": {"summary": "The works were compared with published values for 30 pairs. The 6 pairs of solid elements, whose values rest on estimated surface energies, were 0.27 J/m² off (root mean square), but the 24 of a metal on a carbide, nitride or boride, mostly measured as liquid drops and then raised by 28% (the median by which the solid metals' calculated surface energies exceed their liquids' measured surface tensions), were 1.3 J/m² too high on average, and their differences hardly beat predicting none (1.15 against 1.26 J/m²). The work functions of 41 faces, nearly all of elements, were 0.31 eV off, and 0.11 eV too low on average. Works between other compounds, and the distance, are unchecked. About a fifth of the library was added after this comparison: most of its magnets, ordered alloys and semimetals, every crystal of over 24 atoms, and those with Pr, Nd or a noble gas.", "properties": {"work of separation": {"bar": "missed, with an error in a change of 1.18 J/m², against a bar of 0.45 and 1.44 for predicting no change", "least_change_taken_as_resolved": "1.45 J/m²"}, "contact potential": {"bar": "missed, with an error in a change of 0.41 eV, against a bar of 0.30 and 0.82 for predicting no change", "least_change_taken_as_resolved": "0.45 eV"}}}, "warnings": ["Cr₃C₂ is taken to have no magnetic order, and so has no spin here, whether or not r²SCAN would give it a moment.", "The 4f electrons of Nd are held in the core, as for a trivalent atom, by pslibrary's PAW files with an added f projector that was set by agreement with VASP.", "Nothing tests how far the two crystals would react in time, or whether this interface could be grown. Other faces, endings or oxygen contents can give very different values."], "substrate": {"formula": "Cr3C2", "space_group": "Pnma", "lattice_lengths_A": [5.432, 2.79, 11.383], "face": "(101)", "cells_in_the_ending": 1, "outer_planes_before_relaxing": "CrC, C₂ at 0.5 Å, Cr₃ at 1.0 Å, Cr₃ at 2.0 Å", "on_the_relaxed_bare_face": "each element's outermost atom lies at a depth of 0.0 Å for Cr and 0.1 Å for C", "bare_work_function_eV": 4.55}, "film": {"formula": "NdSe", "space_group": "Fm-3m", "lattice_lengths_A": [5.956, 5.956, 5.956], "face": "(100)", "cells_in_the_ending": 1, "outer_planes_before_relaxing": "NdSe, NdSe at 3.0 Å", "on_the_relaxed_bare_face": "each element's outermost atom lies at a depth of 0.0 Å for Se and 0.4 Å for Nd", "note": "The lattice lengths are the unstrained crystal's, and the bare levels the strained film's.", "bare_work_function_eV": 2.62}, "fit": "6 cells of NdSe(100) on 3 of Cr₃C₂(101), with [011] along [010], in 105.6 Å² and 228 atoms; the film is strained by −0.2% and −0.6% in the plane and +0.3% along its normal", "values": {"work_of_separation_J_per_m2": 2.51, "shortest_distance_across_A": 2.36, "contact_potential_eV": -1.93}, "standard_errors": {}, "definitions": {"work_of_separation_J_per_m2": "The energy to part the interface into two relaxed slabs, with the film still strained.", "shortest_distance_across_A": "The shortest distance between an atom of the substrate and one of the film.", "contact_potential_eV": "The film's work function less the substrate's, on the bare faces that join."}, "search": ["the learned potential PET-MAD, with D3's dispersion, relaxed 30 placings of 3 pairs of endings, and has a work of separation of 2.49 J/m² for this one", "Cr₃C₂ ends, before relaxing and in one cell of its face, in CrC, C₂ at 0.5 Å, Cr₃ at 1.0 Å, Cr₃ at 2.0 Å", "NdSe ends, before relaxing and in one cell of its face, in NdSe, NdSe at 3.0 Å", "the potential has no spin, and was given La in place of Nd"], "other_endings": ["in the same DFT with Cr₃C₂ ending in CrC, Cr at 0.3 Å, Cr₂ at 0.8 Å, C at 1.0 Å, which ranks 0.20 J/m² behind: contact potential −2.13 eV and work of separation 2.16 J/m², with a bare work function of 4.75 eV for Cr₃C₂ and Nd–C nearest across (its joined cell's furthest atom, of C, moved 0.57 Å; less sure, for a rearranged bare slab)", "in the same DFT with Cr₃C₂ ending in C, Cr₂ at 0.8 Å, CrC at 1.5 Å, C₂ at 2.0 Å, which ranks 0.37 J/m² behind: contact potential −1.87 eV and work of separation 1.83 J/m², with a bare work function of 4.48 eV for Cr₃C₂ and Nd–C nearest across (its joined cell's furthest atom, of Nd, moved 0.99 Å)"], "bonding": "shortest distance across 2.36 Å (Nd–C, the film's atom first); contacts within 1.17 times their covalent radii and 0.7 Å of both atoms' shortest: Nd–C 11.4 per nm² at 2.36–3.15 Å, Se–Cr 5.7 per nm² at 2.49–2.73 Å, Nd–Cr 3.8 per nm² at 2.95–3.04 Å", "structure": {"cell_A": [[8.369, 0.0, 0.0], [0.0, 12.613, 0.0], [0.0, 0.0, 40.32]], "symbols": "C Cr Cr Cr Cr C C Cr C C Cr Cr Cr Cr Cr Cr C C Cr C C Cr Cr Cr Cr C C Cr C C Cr Cr Cr Cr Cr Cr C C Cr C C Cr Cr Cr Cr C C Cr C C Cr Cr Cr Cr Cr Cr C C Cr C C Cr Cr Cr Cr C C Cr C C Cr Cr Cr Cr Cr Cr C C Cr C C Cr Cr Cr Cr C C Cr C C Cr Cr Cr Cr Cr Cr C C Cr C C Cr Cr Cr Cr C C Cr C C Cr Cr Cr Cr Cr Cr C C Cr C C Cr Cr Cr Cr C C Cr C C Cr Cr Cr Cr Cr Cr C C Cr C C Cr Cr Cr Cr C C Cr C C Cr Cr Cr Cr Cr Cr C C Cr C C Cr Cr Cr Cr C C Cr C C Cr Cr Cr Cr Cr Cr C C Cr C Nd Se Nd Se Nd Se Nd Se Nd Se Nd Se Nd Se Nd Se Nd Se Nd Se Nd Se Nd Se Nd Se Nd Se Nd Se Nd Se Nd Se Nd Se Nd Se Nd Se Nd Se Nd Se Nd Se Nd Se", "substrate_atoms": 180, "positions_from_the_learned_potential_A": [[0.7, 3.48, 7.58], [0.69, 6.82, 7.32], [0.69, 9.4, 7.67], [2.09, 2.24, 8.06], [2.09, 4.83, 7.88], [2.09, 8.12, 7.59], [0.7, 11.05, 8.68], [2.09, 12.4, 8.55], [0.7, 5.83, 9.01], [0.7, 1.17, 9.13], [2.09, 9.99, 9.63], [0.7, 7.75, 9.59], [0.7, 3.66, 9.68], [2.09, 5.72, 10.46], [2.09, 1.58, 10.51], [0.7, 11.98, 10.58], [2.09, 7.96, 10.94], [2.09, 3.55, 11.12], [0.7, 9.41, 11.58], [2.09, 10.87, 11.6], [0.7, 1.2, 12.02], [0.7, 4.52, 12.21], [0.7, 7.06, 12.33], [2.09, 12.57, 12.72], [2.09, 2.5, 12.84], [2.09, 5.82, 13.04], [0.7, 8.76, 13.47], [2.09, 10.21, 13.51], [0.7, 3.44, 13.94], [0.7, 11.67, 14.01], [2.09, 7.68, 14.44], [0.7, 5.4, 14.55], [0.7, 1.31, 14.56], [2.09, 3.37, 15.4], [2.09, 11.9, 15.41], [0.7, 9.62, 15.51], [2.09, 5.63, 15.95], [2.09, 1.24, 16.01], [0.7, 7.09, 16.43], [2.1, 8.54, 16.49], [0.69, 11.45, 16.95], [0.69, 2.18, 17.15], [0.7, 4.7, 17.19], [2.08, 10.22, 17.62], [2.07, 0.16, 17.71], [2.08, 3.48, 17.96], [0.71, 6.42, 18.33], [2.12, 7.88, 18.41], [0.68, 1.05, 18.93], [0.7, 9.28, 19.11], [2.1, 5.25, 19.26], [0.66, 3.03, 19.54], [0.66, 11.52, 19.52], [2.09, 1.0, 20.27], [2.15, 9.65, 20.35], [0.7, 7.23, 20.28], [2.11, 2.98, 20.91], [2.16, 11.68, 20.72], [0.56, 4.65, 21.23], [2.06, 5.98, 21.08], [3.49, 3.48, 7.58], [3.48, 6.82, 7.32], [3.48, 9.4, 7.67], [4.88, 2.24, 8.06], [4.88, 4.83, 7.88], [4.88, 8.12, 7.59], [3.49, 11.05, 8.68], [4.88, 12.4, 8.55], [3.49, 5.83, 9.01], [3.49, 1.17, 9.13], [4.88, 9.99, 9.63], [3.49, 7.75, 9.59], [3.49, 3.66, 9.68], [4.88, 5.72, 10.46], [4.88, 1.58, 10.51], [3.49, 11.98, 10.58], [4.88, 7.96, 10.94], [4.88, 3.55, 11.12], [3.49, 9.41, 11.58], [4.88, 10.87, 11.6], [3.49, 1.2, 12.02], [3.49, 4.52, 12.21], [3.49, 7.06, 12.33], [4.88, 12.57, 12.72], [4.88, 2.5, 12.84], [4.88, 5.82, 13.04], [3.49, 8.76, 13.47], [4.88, 10.21, 13.51], [3.49, 3.44, 13.94], [3.49, 11.67, 14.01], [4.88, 7.68, 14.44], [3.49, 5.4, 14.55], [3.49, 1.31, 14.56], [4.88, 3.37, 15.4], [4.88, 11.9, 15.41], [3.49, 9.62, 15.51], [4.88, 5.63, 15.95], [4.88, 1.24, 16.01], [3.49, 7.09, 16.43], [4.88, 8.54, 16.49], [3.49, 11.45, 16.95], [3.49, 2.18, 17.13], [3.49, 4.7, 17.19], [4.9, 10.21, 17.62], [4.91, 0.16, 17.71], [4.89, 3.48, 17.96], [3.48, 6.41, 18.36], [4.85, 7.88, 18.41], [3.49, 1.07, 18.88], [3.49, 9.36, 18.97], [4.87, 5.26, 19.25], [3.49, 3.03, 19.48], [3.49, 11.58, 19.37], [4.9, 1.0, 20.27], [4.83, 9.65, 20.35], [3.49, 7.17, 20.47], [4.86, 2.98, 20.91], [4.82, 11.68, 20.72], [3.49, 4.6, 21.31], [4.92, 5.98, 21.08], [6.28, 3.48, 7.58], [6.27, 6.82, 7.32], [6.27, 9.4, 7.67], [7.67, 2.24, 8.06], [7.67, 4.83, 7.88], [7.67, 8.12, 7.59], [6.28, 11.05, 8.68], [7.67, 12.4, 8.55], [6.28, 5.83, 9.01], [6.28, 1.17, 9.13], [7.67, 9.99, 9.63], [6.28, 7.75, 9.59], [6.28, 3.66, 9.68], [7.67, 5.72, 10.46], [7.67, 1.58, 10.51], [6.28, 11.98, 10.58], [7.67, 7.96, 10.94], [7.67, 3.55, 11.12], [6.28, 9.41, 11.58], [7.67, 10.87, 11.6], [6.28, 1.2, 12.02], [6.28, 4.52, 12.21], [6.28, 7.06, 12.33], [7.67, 12.57, 12.72], [7.67, 2.5, 12.84], [7.67, 5.82, 13.04], [6.28, 8.76, 13.47], [7.67, 10.21, 13.51], [6.28, 3.44, 13.94], [6.28, 11.67, 14.01], [7.67, 7.68, 14.44], [6.28, 5.4, 14.55], [6.28, 1.31, 14.56], [7.67, 3.37, 15.4], [7.67, 11.9, 15.41], [6.28, 9.62, 15.51], [7.67, 5.63, 15.95], [7.67, 1.24, 16.01], [6.27, 7.09, 16.43], [7.67, 8.54, 16.48], [6.29, 11.45, 16.95], [6.29, 2.18, 17.15], [6.28, 4.7, 17.2], [7.68, 10.21, 17.66], [7.67, 0.15, 17.74], [7.67, 3.49, 17.99], [6.26, 6.42, 18.33], [7.67, 7.89, 18.38], [6.3, 1.06, 18.93], [6.27, 9.28, 19.11], [7.67, 5.28, 19.21], [6.31, 3.04, 19.53], [6.31, 11.52, 19.52], [7.67, 0.97, 20.37], [7.67, 9.59, 20.41], [6.27, 7.23, 20.28], [7.67, 2.91, 21.04], [7.68, 11.56, 20.93], [6.42, 4.65, 21.22], [7.67, 6.2, 21.09], [7.7, 4.81, 32.67], [5.61, 6.92, 32.99], [5.61, 6.91, 29.8], [7.7, 4.81, 29.75], [7.7, 4.82, 26.74], [5.6, 6.93, 26.59], [5.59, 6.97, 23.26], [7.7, 4.78, 23.69], [7.7, 0.61, 32.67], [5.61, 2.71, 32.99], [5.61, 2.71, 29.8], [7.7, 0.6, 29.75], [7.7, 0.59, 26.84], [5.61, 2.71, 26.66], [5.65, 2.57, 23.2], [7.69, 0.6, 23.97], [7.7, 9.02, 32.67], [5.61, 11.12, 32.99], [5.61, 11.12, 29.8], [7.7, 9.01, 29.75], [7.7, 9.03, 26.73], [5.6, 11.11, 26.64], [5.77, 11.26, 22.88], [7.69, 9.07, 23.71], [3.51, 4.81, 32.67], [1.42, 6.92, 32.99], [1.42, 6.91, 29.8], [3.51, 4.81, 29.75], [3.51, 4.82, 26.75], [1.43, 6.94, 26.59], [1.42, 6.97, 23.27], [3.51, 4.73, 23.84], [3.51, 0.61, 32.67], [1.42, 2.71, 32.99], [1.42, 2.71, 29.8], [3.51, 0.6, 29.75], [3.51, 0.59, 26.75], [1.42, 2.71, 26.66], [1.38, 2.57, 23.23], [3.51, 0.48, 23.82], [3.51, 9.02, 32.67], [1.42, 11.12, 32.99], [1.42, 11.12, 29.8], [3.51, 9.01, 29.75], [3.51, 9.03, 26.81], [1.43, 11.11, 26.64], [1.24, 11.26, 22.88], [3.5, 9.06, 22.47]], "relaxed_positions_A": [[0.7, 3.48, 7.58], [0.69, 6.82, 7.32], [0.69, 9.4, 7.67], [2.09, 2.24, 8.06], [2.09, 4.83, 7.88], [2.09, 8.12, 7.59], [0.7, 11.05, 8.68], [2.09, 12.4, 8.55], [0.7, 5.83, 9.01], [0.7, 1.17, 9.13], [2.09, 9.99, 9.63], [0.7, 7.75, 9.59], [0.7, 3.66, 9.68], [2.09, 5.72, 10.46], [2.09, 1.58, 10.51], [0.7, 11.98, 10.58], [2.09, 7.96, 10.94], [2.09, 3.55, 11.12], [0.7, 9.41, 11.58], [2.09, 10.87, 11.6], [0.7, 1.2, 12.02], [0.7, 4.52, 12.21], [0.7, 7.06, 12.33], [2.09, 12.57, 12.72], [2.09, 2.5, 12.84], [2.09, 5.82, 13.04], [0.7, 8.76, 13.47], [2.09, 10.21, 13.51], [0.7, 3.44, 13.94], [0.7, 11.67, 14.01], [2.09, 7.68, 14.44], [0.7, 5.4, 14.55], [0.7, 1.31, 14.56], [2.09, 3.37, 15.4], [2.09, 11.9, 15.41], [0.7, 9.62, 15.51], [2.09, 5.63, 15.95], [2.09, 1.24, 16.01], [0.7, 7.09, 16.43], [2.09, 8.53, 16.5], [0.69, 11.46, 16.94], [0.69, 2.18, 17.15], [0.7, 4.69, 17.19], [2.07, 10.23, 17.59], [2.05, 0.17, 17.73], [2.09, 3.49, 17.97], [0.71, 6.42, 18.31], [2.13, 7.87, 18.42], [0.69, 1.07, 18.96], [0.7, 9.31, 19.08], [2.1, 5.3, 19.24], [0.69, 3.1, 19.5], [0.64, 11.52, 19.54], [2.1, 1.0, 20.3], [2.16, 9.62, 20.32], [0.69, 7.25, 20.29], [2.14, 2.98, 20.9], [2.18, 11.65, 20.67], [0.57, 4.7, 21.24], [2.06, 5.98, 21.08], [3.49, 3.48, 7.58], [3.48, 6.82, 7.32], [3.48, 9.4, 7.67], [4.88, 2.24, 8.06], [4.88, 4.83, 7.88], [4.88, 8.12, 7.59], [3.49, 11.05, 8.68], [4.88, 12.4, 8.55], [3.49, 5.83, 9.01], [3.49, 1.17, 9.13], [4.88, 9.99, 9.63], [3.49, 7.75, 9.59], [3.49, 3.66, 9.68], [4.88, 5.72, 10.46], [4.88, 1.58, 10.51], [3.49, 11.98, 10.58], [4.88, 7.96, 10.94], [4.88, 3.55, 11.12], [3.49, 9.41, 11.58], [4.88, 10.87, 11.6], [3.49, 1.2, 12.02], [3.49, 4.52, 12.21], [3.49, 7.06, 12.33], [4.88, 12.57, 12.72], [4.88, 2.5, 12.84], [4.88, 5.82, 13.04], [3.49, 8.76, 13.47], [4.88, 10.21, 13.51], [3.49, 3.44, 13.94], [3.49, 11.67, 14.01], [4.88, 7.68, 14.44], [3.49, 5.4, 14.55], [3.49, 1.31, 14.56], [4.88, 3.37, 15.4], [4.88, 11.9, 15.41], [3.49, 9.62, 15.51], [4.88, 5.63, 15.95], [4.88, 1.24, 16.01], [3.49, 7.09, 16.42], [4.88, 8.53, 16.5], [3.49, 11.45, 16.96], [3.49, 2.17, 17.13], [3.49, 4.69, 17.19], [4.9, 10.23, 17.59], [4.92, 0.17, 17.73], [4.89, 3.49, 17.97], [3.49, 6.41, 18.32], [4.85, 7.87, 18.42], [3.49, 1.1, 18.89], [3.49, 9.38, 18.95], [4.87, 5.3, 19.24], [3.49, 3.1, 19.46], [3.49, 11.57, 19.31], [4.88, 1.0, 20.3], [4.82, 9.62, 20.32], [3.49, 7.2, 20.54], [4.84, 2.98, 20.9], [4.8, 11.65, 20.67], [3.49, 4.62, 21.33], [4.92, 5.98, 21.08], [6.28, 3.48, 7.58], [6.27, 6.82, 7.32], [6.27, 9.4, 7.67], [7.67, 2.24, 8.06], [7.67, 4.83, 7.88], [7.67, 8.12, 7.59], [6.28, 11.05, 8.68], [7.67, 12.4, 8.55], [6.28, 5.83, 9.01], [6.28, 1.17, 9.13], [7.67, 9.99, 9.63], [6.28, 7.75, 9.59], [6.28, 3.66, 9.68], [7.67, 5.72, 10.46], [7.67, 1.58, 10.51], [6.28, 11.98, 10.58], [7.67, 7.96, 10.94], [7.67, 3.55, 11.12], [6.28, 9.41, 11.58], [7.67, 10.87, 11.6], [6.28, 1.2, 12.02], [6.28, 4.52, 12.21], [6.28, 7.06, 12.33], [7.67, 12.57, 12.72], [7.67, 2.5, 12.84], [7.67, 5.82, 13.04], [6.28, 8.76, 13.47], [7.67, 10.21, 13.51], [6.28, 3.44, 13.94], [6.28, 11.67, 14.01], [7.67, 7.68, 14.44], [6.28, 5.4, 14.55], [6.28, 1.31, 14.56], [7.67, 3.37, 15.4], [7.67, 11.9, 15.41], [6.28, 9.62, 15.51], [7.67, 5.63, 15.95], [7.67, 1.24, 16.01], [6.27, 7.09, 16.43], [7.67, 8.54, 16.48], [6.29, 11.46, 16.94], [6.29, 2.18, 17.15], [6.27, 4.69, 17.19], [7.67, 10.22, 17.63], [7.67, 0.16, 17.76], [7.67, 3.48, 17.99], [6.26, 6.42, 18.3], [7.67, 7.88, 18.39], [6.29, 1.07, 18.96], [6.27, 9.31, 19.08], [7.67, 5.3, 19.19], [6.29, 3.1, 19.5], [6.34, 11.52, 19.54], [7.67, 0.99, 20.4], [7.67, 9.57, 20.39], [6.29, 7.25, 20.29], [7.67, 2.93, 21.05], [7.67, 11.58, 20.96], [6.41, 4.69, 21.23], [7.67, 6.19, 21.06], [7.68, 4.83, 32.47], [5.59, 6.93, 32.8], [5.59, 6.92, 29.6], [7.68, 4.82, 29.56], [7.68, 4.84, 26.65], [5.59, 6.94, 26.48], [5.56, 7.02, 23.22], [7.68, 4.83, 23.64], [7.68, 0.62, 32.47], [5.59, 2.72, 32.8], [5.59, 2.72, 29.6], [7.68, 0.62, 29.56], [7.69, 0.58, 26.74], [5.6, 2.71, 26.53], [5.66, 2.56, 23.14], [7.68, 0.64, 23.94], [7.68, 9.03, 32.47], [5.59, 11.13, 32.8], [5.59, 11.13, 29.6], [7.68, 9.03, 29.56], [7.68, 9.03, 26.65], [5.57, 11.11, 26.51], [5.83, 11.32, 22.77], [7.68, 9.1, 23.72], [3.5, 4.83, 32.47], [1.41, 6.93, 32.8], [1.41, 6.92, 29.6], [3.5, 4.82, 29.56], [3.5, 4.82, 26.68], [1.41, 6.94, 26.48], [1.43, 7.02, 23.23], [3.5, 4.75, 23.82], [3.5, 0.62, 32.47], [1.41, 2.72, 32.8], [1.41, 2.72, 29.6], [3.5, 0.62, 29.56], [3.5, 0.61, 26.59], [1.4, 2.71, 26.53], [1.33, 2.57, 23.15], [3.49, 0.52, 23.64], [3.5, 9.03, 32.47], [1.41, 11.13, 32.8], [1.41, 11.13, 29.6], [3.5, 9.03, 29.56], [3.5, 9.01, 26.72], [1.43, 11.11, 26.51], [1.16, 11.32, 22.77], [3.49, 9.06, 22.43]], "largest_force_eV_per_A": 0.057}, "run_times": ["structure search with the learned potential PET-MAD and D3 (228 atoms): 601 s on 16 vCPUs (AMD EPYC).", "r²SCAN+rVV10 relaxation of a slab in our DFT code, 7 runs (48 to 228 atoms): 70 to 3,758 s each on 16 vCPUs (Intel Xeon).", "r²SCAN+rVV10 single point of a slab in our DFT code, 3 runs (228 atoms): 653 to 1,041 s each on 60 vCPUs (Intel Xeon).", "r²SCAN+rVV10 single point of a slab in our DFT code, 4 runs (48 to 180 atoms): 70 to 475 s each on 16 vCPUs (Intel Xeon)."]}